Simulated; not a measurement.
{"formula": "La2SiO5", "space_group": "C2/c", "property": "point defect", "of": {"defect": "La vacancy", "site": ["La", "8f", 0.1461, 0.1235, 0.8313]}, "method": {"name": "r²SCAN supercell at one k-point, searched from several starting structures in PBEsol, corrected for its size, and set against HSE06's band edges", "program": "VASP 6.6.1, with our DFT code for the band edges and the permittivity, and pydefect 0.10.1 for the correction", "known_error": "This sort of defect wasn't checked systematically, but donors' levels deeper than 0.1 eV were 0.4 eV from measured ones on average, and anion vacancies' 0.6 eV; formation energies were 0.5 eV off for Schottky and Frenkel pairs, nearly all in halides, and a like calculation of neutral oxygen vacancies was 0.8 eV off."}, "notes": ["Only the nearest neighbours are listed, so longer bonds may be left out.", "The remaining notes are on the crystal's structure and ground state.", "The gap in r²SCAN is typically 20 to 30% too narrow, by our tests."], "caution": "Some of these results are doubtful; see the notes after them.", "values": {"stable_charges": null, "transition_levels": null, "formation_energy_with_fermi_level_at_valence_band_top_eV": null, "formation_energy_with_fermi_level_in_mid_gap_eV": null}, "structure": {"cell": {"a": 14.846, "b": 7.052, "c": 11.072, "beta": 121.6}, "sites": [["La", "8f", 0.0369, 0.2495, 0.4628], ["La", "8f", 0.1461, 0.1235, 0.8313], ["Si", "8f", 0.1787, 0.4153, 0.3126], ["O", "8f", 0.0167, 0.0891, 0.8947], ["O", "8f", 0.0964, 0.5143, 0.1589], ["O", "8f", 0.118, 0.2203, 0.3124], ["O", "8f", 0.1913, 0.4448, 0.9386], ["O", "8f", 0.2067, 0.13, 0.6649]], "relaxed_in": "r²SCAN", "starting_structure": "a calculated one from the Alexandria database"}, "ground_state": {"method": "r²SCAN", "program": "our DFT code", "energy_above_hull_meV_per_atom": 23, "magnetic_order": "none"}, "notes_on_the_results": {"notes": ["Charges from +3 to −3 were calculated, in a supercell of 96 atoms whose images lie 11.1 Å apart. There, at one mean-value k-point, away from Γ, VASP relaxed 61 defect structures with PBEsol, and then, with r²SCAN, the best at each charge that the defect held. A relaxation stops, often at its first step in the second functional, once it is predicted to gain under 4 meV more in the first or 8 meV in the second, and that gain is counted. One that runs out of steps may have up to 50 meV left. The size correction (after Kumagai and Oba) uses a static permittivity of 13 to 22 by axis. Of two sites it is on the one that is lowest at a charge of −3, by 0.01 eV in PBEsol. Its other charges were started only there, and on another site its levels may differ.", "The band edges are HSE06's, by our DFT code, 6.3 eV apart. Aligned by the mean electrostatic potential, HSE06's valence-band top lies 0.73 eV below r²SCAN's, and its conduction-band bottom 0.41 eV above r²SCAN's, whose gap is 5.15 eV with the supercell's settings. Unless it is said below, a deep level stays put while those edges move, so its depth changes by that edge's shift.", "The defect's levels aren't settled, since at a charge of +3, +2, +1, 0, −1 and −2 a run didn't finish or didn't settle.", "The study goes on without counting those runs of the defect, so none of the numbers below is settled. That leaves no calculated state at a charge of +2 and +1, though one there may be stable. It may lie far lower, so any formation energy below may be far too high, and any charge beyond those that were calculated is a guess. As the Fermi level rises through the gap, the defect's charge goes from 0 to −1, then −3. (0/−1) lies 1.30 eV above the valence-band top and 4.98 eV below the conduction-band bottom. (−1/−3) lies 2.09 eV above the valence-band top and 4.19 eV below the conduction-band bottom. It takes more than one electron at once, but there the charge −2 lies 0.01 eV higher with its hole self-trapped (and its self-interaction taken out), so near that a negative U isn't shown.", "At a charge of −3, its 6 nearest O (at first 2.38 to 2.48 Å away) move about 0.35 Å outwards. At a charge of −1, one O atom nearby moves 1.0 Å away from the site, and then has 1 O at 1.50 Å, while one other O atom moves 0.6 Å away from the site. At a charge of 0, with one unpaired electron and 92% of the atoms' spin on two O, one O atom nearby moves 1.0 Å away from the site, and then has 1 O at 1.34 Å, while 2 other O atoms move 0.6 to 0.8 Å.", "Formation energy, not settled: 1.10 eV with the Fermi level in mid-gap (5.04 eV at the valence-band top and −8.32 eV at the conduction-band bottom), under the conditions of growth that favour the defect most, with a chemical potential, counted from the element at 0 K, of −7.80 eV for La, in equilibrium with O₂ gas at 1000 K and 1 bar and solid La₂Si₂O₇ from the Materials Project. Under the conditions that favour it least, it costs 5.93 eV more. Where the energy is below zero, the defect would form until it had moved the Fermi level.", "At a charge of −2 the defect can capture an electron from the conduction-band bottom, which frees 4.20 eV. Its luminescence isn't settled, since its levels aren't, so these numbers are only for information. The atoms then move, by 4.3 amu^½ Å in mass-weighted distance, and give 1.60 eV to phonons, so the emission peaks at 2.59 eV. Of that relaxation, 0.39 eV is the correction for the cell's size, mostly for the ions' polarisation beyond it. The motion and its forces are only those within the cell. By the forces that set off that motion, the phonons' mean energy is 48 meV, and so the Huang–Rhys factor is 33. That makes the band 0.65 eV wide at half its height in the cold, and 0.76 eV at 300 K. The two states' parabolas cross 1.0 eV up, which is the classical barrier to capture without light. Any error in HSE06's gap passes into these energies. This capture is at the level (−2/−3), 2.09 eV above the valence-band top and 4.20 eV below the conduction-band bottom. That isn't among the levels above, since the state at a charge of −2 misses being stable by 0.01 eV where it comes nearest. In that state the hole traps itself. It is shared by two O, which close from 2.78 to 2.40 Å and hold 58% and 26% of its orbital.", "At a charge of +3, +2, +1, 0, −1 and −2 at least one starting structure didn't settle, or rearranged the whole cell, and is left out. At a charge of −1 or above, the vacancy's holes can bond the anions around it in many ways. So further starting structures brought those anions together, or moved one towards the empty site. The most promising new structures, if any, were also relaxed in r²SCAN, and count where it finds them clearly lower. A still lower one isn't ruled out. Much of the conduction-band bottom lies on La, whose 4f levels r²SCAN misplaces, so the defect's levels are less sure than usual. At a charge of +3, r²SCAN's own state would be stable. It is left out, since this method can't put a further hole's energy on the same footing as the trapped first one's, so the defect may well turn positive.", "These further numbers aren't settled. A state at a charge of +3 isn't counted, since this method can't put a further, loosely held hole on the same footing as the trapped first one. If it is counted, then by r²SCAN's own states, at +3, 0, −1, −2 and −3, without the trapped one, (+3/0) lies 0.92 eV above the valence-band top.", "The remaining notes are on the crystal's structure and ground state.", "The crystal lies 23 meV per atom above another structure of this formula, one from the Materials Project in space group P2_1/c."]}, "run_times": {"this_property": ["Our DFT code, r²SCAN single point (32 atoms, 24 k-points): 18 s on 4 vCPUs (AMD EPYC).", "Our DFT code, HSE06 single point with band energies (32 atoms, 12 k-points, bands at 1 k-point): 3.1 min on 16 vCPUs (AMD EPYC).", "Our DFT code, r²SCAN single point with band energies (32 atoms, 45 k-points, bands at 4 k-points): 12 s on 16 vCPUs (AMD EPYC).", "Our DFT code, r²SCAN DFPT Γ-point phonons, permittivity and Born charges with their ground state (32 atoms, 24 k-points, further k-points of its own for the field's response): 1.7 min on 16 vCPUs (AMD EPYC).", "pydefect, finite-size charge corrections, 45 runs: 2 to 4 s each on 4 vCPUs, summing to 2.0 min.", "Its runs, timed or not, include those on the perfect crystal, and any on an element, but not those behind its hull of competing phases."]}}